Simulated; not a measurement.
{"formula": "SmPd2Al3", "space_group": "P6/mmm", "property": "relaxed structure and ground state", "method": {"name": "r²SCANh", "program": "our DFT code", "in_general": "The crystal is relaxed with density functional theory in our DFT code, a plane-wave PAW code, using r²SCANh, a hybrid of r²SCAN with a tenth of exact exchange, with spin. DFT starts from a learned potential's guess (PET-MAD or PET-OMat) where that lies near the starting structure, and from the starting structure too where the guess goes far. A few collinear magnetic orders are tried wherever a moment survives, and the relaxation keeps the starting symmetry unless such an order lowers it. All this is at 0 K, for perfectly ordered crystals, without zero-point energy, spin–orbit coupling, a Hubbard U or long-range dispersion forces. Here r²SCAN relaxes each crystal first and searches its magnetic orders. r²SCANh then relaxes it again on a coarser k-mesh, and its energy is corrected to the usual mesh by the change that r²SCAN shows between the two. That leaves an error of about 2 meV per atom in an insulator, and up to 20 in a metal. Where both functionals give a crystal no moments and a gap of over 0.15 eV, and r²SCAN shows that the coarser mesh displaces its structure, that is corrected in the same way.", "caveats": ["Holding 4f in the core can leave false steps in formation energy against La and Lu, which keep it in the valence. We haven't measured them in r²SCANh. A frozen 4f shell overstates the lanthanides' contraction. In our r²SCAN tests against measured cells, insulators' volumes were typically 2% too large with Pr or Nd and 1 to 2% too small with Dy to Tm, against 0.5% too large with Y, La or Lu.", "Our PAW files hold the 4f electrons of Sm in the core, as those of a trivalent ion, so its 4f moments and levels are left out unless a method treats that shell by name."]}, "notes": ["Sm is calculated as trivalent, with its 4f electrons held in the core, so their moment and levels are left out. Its PAW file is pslibrary's, regenerated by Quantum ESPRESSO 7.5's atomic code with an added f projector that was set by agreement with VASP.", "Holding 4f in the core can leave false steps in formation energy against La and Lu, which keep it in the valence. We haven't measured them in r²SCANh. A frozen 4f shell overstates the lanthanides' contraction. In our r²SCAN tests against measured cells, insulators' volumes were typically 2% too large with Pr or Nd and 1 to 2% too small with Dy to Tm, against 0.5% too large with Y, La or Lu.", "r²SCANh began from r²SCAN's result, and ran on a coarser k-mesh. Its energy is corrected to the usual mesh by the change that r²SCAN shows between the two, which in a metal leaves it uncertain by 5 to 20 meV per atom."], "structure": {"cell": {"a": 5.417, "c": 4.186}, "sites": [["Sm", "1a", 0, 0, 0], ["Pd", "2c", "1/3", "2/3", 0], ["Al", "3g", 0.5, 0, 0.5]], "relaxed_in": "r²SCANh", "starting_structure": "a measured one from the Crystallography Open Database", "before_relaxation": {"space_group": "P6/mmm", "cell": {"a": 5.413, "c": 4.2}, "sites": [["Sm", "1a", 0, 0, 0], ["Pd", "2c", "1/3", "2/3", 0], ["Al", "3g", 0.5, 0, 0.5]]}}, "values": {"volume_Å3_per_atom": 17.73, "density_g_per_cm3": 6.93, "band_gap_eV": 0.0, "magnetic_order_without_4f_moments": "none"}, "measured": ["Measured at an unlisted temperature: a = 5.413 Å and c = 4.200 Å (Physik (Berlin) 186, 661, 1993; COD 1522065). The relaxed volume is 0.2% smaller."], "notes_on_the_results": {"notes": ["Relaxed SmPd₂Al₃: space group P6/mmm, 6 atoms in the primitive cell, 17.73 Å³ per atom, 6.93 g/cm³", "Neighbours: Sm has 6 Pd at 3.13 Å and 12 Al at 3.42 Å. Pd has 6 Al at 2.61 Å, 3 Sm at 3.13 Å and 3 Pd at 3.13 Å. Al has 4 Pd at 2.61 Å, 4 Al at 2.71 Å and 4 Sm at 3.42 Å [icosahedron].", "Formation energy: −0.965 eV per atom, from rhombohedral Sm (space group R-3m), fcc Pd (space group Fm-3m, ferromagnetic in the lowest state that our search found in r²SCANh, unlike the real metal) and fcc Al (space group Fm-3m).", "Magnetism: no moments. Sm's 4f moment is left out, since its 4f electrons are held in the core. No lower state with moments came from a search in r²SCAN, or from a start with high spins in r²SCANh.", "r²SCAN had relaxed the crystal to 17.79 Å³ per atom.", "Band gap (r²SCANh): none, so it is a metal."]}, "run_times": {"this_calculation": ["The learned potential PET-OMat, first guess at the structure, which DFT may not use (6 atoms): 8 s on 4 vCPUs (AMD EPYC).", "Our DFT code, r²SCAN single point, 7 runs (6 atoms): from 6 s (441 k-points, spin-polarised, light settings) to 10 s (972 k-points) on 4 vCPUs (AMD EPYC), summing to 54 s.", "Our DFT code, r²SCAN relaxation (6 atoms, 441 k-points, 6 steps): 14 s on 4 vCPUs (Intel Xeon).", "Our DFT code, r²SCAN relaxation (6 atoms, 972 k-points, 4 steps): 6 s on 16 vCPUs (AMD EPYC).", "Our DFT code, r²SCANh single point, 3 runs (6 atoms, 150 k-points): from 20 s to 3.1 min (spin-polarised) on 16 vCPUs (AMD EPYC), summing to 4.3 min.", "Our DFT code, r²SCANh relaxation (6 atoms, 150 k-points, 4 steps): 69 s on 16 vCPUs (AMD EPYC).", "Together these used 94 vCPU-minutes."]}}